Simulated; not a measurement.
{"formula": "FeAl2", "space_group": "Fd-3m", "property": "magnetic ground state among collinear orders", "method": {"name": "r²SCAN", "program": "dft", "known_error": "On metals of V to Ni other than oxides and halides in our tests, it told rightly whether a magnet has a net moment or is an antiferromagnet in 82 of 96, made strong magnets' net moments 14% too large on average, and gave moments to 13 of 22 that have no magnetic order. Its competing phases and elements may have used any of our builds. Put on one zero, their energies agreed within 0.13 meV per atom in nine of ten, but about one magnetic run in fifty ended in another state."}, "notes": ["The moments are spins alone, and a site's is that within a sphere whose radius is about 0.4 of its atom's shortest bond.", "A label such as Al2 counts that element's sites, in the structure's order.", "r²SCAN puts the magnetic metals Cr, Fe and Co too low in energy beside many of their compounds, so one that has been made can seem unstable, most of all where that element is among its competing phases.", "Plain r²SCAN's moments in the antiferromagnetic metals that we tested were about right where the measured ones are large, but 1 to 2 μB too high where those are about 2 μB or less. Plain r²SCAN also gives moments, small or large, to many metals that have no magnetic order."], "caution": "Some of these results are doubtful; see the notes after them.", "values": {"magnetic_order": "antiferromagnetic", "kind_of_order_is_decided_in_this_method": true, "net_moment_μB_per_formula_unit": 0.0, "site_moments_μB": {"Fe": [1.77, -1.77], "Al2": [0.04, -0.04]}, "list_of_orders": [{"order": "the ground state's order (spins opposed in none of the Fe–Fe pairs at 2.78 Å and all at 3.93 Å)", "energy_meV_per_magnetic_atom": -143}, {"order": "spins opposed in 2/3 of the Fe–Fe pairs at 2.78 Å and 2/3 at 3.93 Å", "energy_meV_per_magnetic_atom": -85}, {"order": "spins opposed in none of the Fe–Fe pairs at 2.78 Å and 3/4 at 3.93 Å", "energy_meV_per_magnetic_atom": -76}, {"order": "spins opposed in half of the Fe–Fe pairs at 2.78 Å and 3/4 at 3.93 Å", "energy_meV_per_magnetic_atom": -69}, {"order": "parallel spins", "energy_meV_per_magnetic_atom": 0}]}, "structure": {"origin_choice": 2, "cell": {"a": 10.94}, "sites": [["Fe", "32e", 0.217, 0.217, 0.217], ["Al", "16c", 0, 0, 0], ["Al", "48f", 0.4248, 0.125, 0.125]], "relaxed_in": "r²SCAN", "starting_structure": "a calculated one from the Open Quantum Materials Database"}, "ground_state": {"method": "r²SCAN", "program": "dft", "energy_above_hull_meV_per_atom": 69}, "notes_on_the_results": {"notes": ["By their coarse meshes of k-points, the list's energies can be several meV off.", "The crystal lies 69 meV per atom above another structure of this formula, one built by analogy with a form of RuAl₂, in space group I4/mmm.", "Spins are parallel out to 2.85 Å, and opposed in all of the Fe–Fe pairs at 3.93 Å and in all at 4.86 Å.", "This is the lowest state found from 26 collinear starts. The list's distances and energies, per Fe, are from rougher runs with fewer k-points, on the structure relaxed from parallel spins. With the two compared states relaxed and with the full k-points, this state lies 157 meV per Fe below parallel spins. The list leaves out further states, from −64 up."]}}